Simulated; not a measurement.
{"formula": "BaTiSi3O9", "space_group": "P-6c2", "property": "the elastic constants, and the bulk, shear and Young's moduli", "method": {"name": "small strains, starting from the crystal as relaxed in PBEsol", "program": "our DFT code", "run_in": "PBEsol", "as_run": ["Our DFT code strained the relaxed crystal, in PBEsol."], "in_general": "The cell is strained slightly along each independent direction, its atoms are relaxed, and the elastic constants are read from the stresses, in the ground state's own method and magnetic order. The moduli are Hill's means for a dense polycrystal at 0 K. They say how a perfect crystal gives at first, and nothing of when it yields or breaks. Our DFT code, VASP or ABINIT gives the forces and stresses, and our own scripts fit the constants to them. Outside our DFT code they also relax the atoms, and they correct VASP's stress for its cutoff."}, "notes": ["Our DFT code strained the relaxed crystal, in PBEsol."], "structure": {"cell": {"a": 6.629, "c": 9.819}, "sites": [["Ba", "2a", 0, 0, 0], ["Ti", "2c", "1/3", "2/3", 0], ["Si", "6k", 0.4459, 0.0432, 0.25], ["O", "6k", 0.41, 0.2727, 0.25], ["O", "12l", 0.0982, 0.4187, 0.1125]], "relaxed_in": "PBEsol", "starting_structure": "a measured one from the Crystallography Open Database"}, "values": {"bulk_modulus_in_GPa": 116, "shear_modulus_in_GPa": 58, "Young's_modulus_in_GPa": 149}, "notes_on_the_results": {"notes": ["Elastic constants in GPa (atoms relaxed under strains of about 1%, x along a and y in the plane of a and b): C₁₁ = 185, C₁₂ = 67.0, C₁₃ = 81.8, C₃₃ = 215, C₄₄ = 56.4.", "A polycrystal, by Hill's mean: bulk modulus 116 GPa, shear modulus 57.8 GPa, Young's modulus 149 GPa, Poisson's ratio 0.29."]}, "run_times": {"this_calculation": ["Our DFT code, PBEsol relaxation in a fixed cell for the elastic constants, 5 runs (28 atoms, 75 k-points): from 8 s (3 steps) to 25 s (6 steps) on 16 vCPUs (AMD EPYC), summing to 81 s."]}}